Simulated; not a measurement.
{"formula": "BiSCl", "space_group": "Pnma", "property": "relaxed structure and ground state", "method": {"name": "r²SCAN+D4", "program": "dft", "in_general": "The crystal is relaxed with density functional theory in a plane-wave PAW code, using r²SCAN+D4, with spin. That is r²SCAN, a meta-GGA functional, with the D4 correction for dispersion forces. DFT starts from a learned potential's guess (PET-MAD or PET-OMat) where that lies near the starting structure, and from the starting structure too where the guess goes far. A few collinear magnetic orders are tried wherever a moment survives, and the relaxation keeps the starting symmetry unless such an order lowers it. All this is at 0 K, for perfectly ordered crystals, without zero-point energy, spin–orbit coupling or a Hubbard U. D4 adds an attraction between pairs of atoms, whose strength goes by their elements, their numbers of neighbours and their estimated charges, and a term for triples. For many elements the pairs' strength can change abruptly with the number of neighbours, which put steps of up to 40 meV per atom in the energies of their measured crystals as we scaled the cells. Such steps turned up with Be, Na, Mg, K, Ca, Cr, Mn, Fe, Co, Ni, Rb, Sr, Tc, Ru, Pd, In, Sn, Cs, Ba, Eu, Re, Os, Tl and Pb, though seldom with some of them. Smaller ones, of up to about 7 meV per atom, also turned up with some of the other elements, most often Mo and W.", "caveats": ["Spin–orbit coupling, which is left out, may narrow this gap. In our tests on 266 insulators with bismuth, pooled over methods from PBE and r²SCAN to hybrids and G₀W₀, it took 0.45 eV off the gap in the median, and up to 1.7."]}, "structure": {"cell": {"a": 7.832, "b": 3.994, "c": 10.006}, "sites": [["Bi", "4c", 0.1364, 0.25, 0.1338], ["S", "4c", 0.3219, 0.25, 0.4531], ["Cl", "4c", 0.0194, 0.25, 0.6938]], "relaxed_in": "r²SCAN+D4", "starting_structure": "a measured one from the Crystallography Open Database", "before_relaxation": {"space_group": "Pnma", "cell": {"a": 7.751, "b": 3.995, "c": 9.992}, "sites": [["Bi", "4c", 0.1397, 0.25, 0.1323], ["S", "4c", 0.3214, 0.25, 0.4514], ["Cl", "4c", 0.0194, 0.25, 0.6927]]}}, "values": {"volume_Å3_per_atom": 26.09, "density_g_per_cm3": 5.87, "formation_energy_eV_per_atom": -0.82, "band_gap_eV": 2.19, "least_direct_gap_eV": 2.28, "magnetic_order": "none"}, "measured": ["Measured at an unlisted temperature: a = 7.751 Å, b = 3.995 Å and c = 9.992 Å (Voutsas and Rentzeperis, Zeitschrift für Kristallographie 152, 109, 1980; COD 8103601). The relaxed volume is 1.2% larger. In the measured cell, the relaxed fractional coordinates put every atom within 0.03 Å of its measured place."], "notes_on_the_results": {"notes": ["Relaxed BiSCl: space group Pnma, 12 atoms in the primitive cell, 26.09 Å³ per atom, 5.87 g/cm³", "Neighbours: Bi has 3 S (1 at 2.61 and 2 at 2.71 Å) and 4 Cl (2 at 2.91 and 2 at 3.41 Å) [1 more S at 3.51 Å]. S has 3 Bi (1 at 2.61 and 2 at 2.71 Å). Cl has 4 Bi (2 at 2.91 and 2 at 3.41 Å, the nearest two 87° apart). The shortest Bi–Bi distance is 3.97 Å.", "The strongest bonds, judged by their lengths, form chains, and the shortest contact between those is S–Cl at 3.38 Å.", "Formation energy: −0.820 eV per atom, from rhombohedral Bi (space group R-3m), orthorhombic S₈ (space group Fddd) and Cl₂ molecules.", "Magnetism: no moments survive from a start with parallel spins.", "Band gap (r²SCAN+D4): 2.19 eV, indirect, from a point near k = (0, 0.19, 0) to Γ. At their nearest, the two edges' k-points lie 0.30 Å⁻¹ apart. The least direct gap is 2.28 eV, at Γ. Spin–orbit coupling, which is left out, may narrow this gap. In our tests on 266 insulators with bismuth, pooled over methods from PBE and r²SCAN to hybrids and G₀W₀, it took 0.45 eV off the gap in the median, and up to 1.7. Here k is in the reciprocal axes of the conventional cell."]}, "run_times": {"this_calculation": ["r²SCAN+D4 single point (12 atoms, 36 k-points, spin-polarised): 9 s on 4 vCPUs (AMD EPYC).", "r²SCAN+D4 relaxation (12 atoms, 36 k-points, 10 steps): 16 s on 4 vCPUs (AMD EPYC).", "r²SCAN+D4 relaxation (12 atoms, 120 k-points, 2 steps): 15 s on 16 vCPUs (Intel Xeon).", "r²SCAN+D4 single point with band energies (12 atoms, 36 k-points, bands at 68 k-points): 11 s on 16 vCPUs (Intel Xeon).", "r²SCAN+D4 single point with band energies (12 atoms, 36 k-points, bands at 21 k-points): 8 s on 4 vCPUs (AMD EPYC).", "Together these used 9.1 vCPU-minutes."]}}